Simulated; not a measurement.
{"step": "O–H → H on another O, sought towards the channel's middle, in a cell of charge +1", "site": "one of the stack's own O atoms", "place": "2.4 Å into the amorphous InGaZnO₄ from interface 1, amorphous InGaZnO₄ under amorphous Al₂O₃", "stack": "amorphous Al₂O₃ on amorphous InGaZnO₄", "series": ["a proton's hop in amorphous InGaZnO₄, towards the channel's middle, in a stack of amorphous Al₂O₃ on amorphous InGaZnO₄, by its depth at interface 1, amorphous InGaZnO₄ under amorphous Al₂O₃"], "model": "The clean cell has 270 atoms and is 11.0 × 11.0 Å in the plane. It repeats 14 Å of amorphous InGaZnO₄ and 11 Å of amorphous Al₂O₃, with no vacuum. The periodic stack has 14 Å of amorphous InGaZnO₄ and 11 Å of amorphous Al₂O₃, with two abrupt interfaces and no hydrogen. Both glasses were melted and quenched together, with walls to keep their cations from mixing, on the learned potential NEP89, and then annealed on the learned potential PET-MAD, while a restraint kept the layers from polarising along the normal. This one was chosen from 8 that r²SCAN relaxed, by their energies, gaps, built-in fields and odd coordinations. r²SCAN aged it by keeping whichever of 630 local disturbances lowered it, and relaxed its atoms and its period at a fixed area. The disorder of so small a cell leaves a built-in field of about 0.4 V/nm in the amorphous InGaZnO₄, in r²SCAN. It is one model of many possible local structures.", "method": "Plane-wave PAW DFT in our DFT code, with waves that fade out about a cutoff of 510 eV and end at 561, the one k-point (¼, ¼, ¼) and 0.01 eV of Gaussian smearing. A model of springs sketched routes for this step, with its possible partners and the sides from which they meet. A learned potential followed those, and proposed 4 routes. The meta-GGA r²SCAN took a single point at each one's top, and relaxed the ends of the lowest 2, with all atoms free in a fixed lattice. It ran a climbing-image nudged elastic band of five inner images on 1 of them. The screened hybrid HSE06 then relaxed that route's ends and band again. The values in the double range-separated hybrid HISS are single points on HSE06's structures. A charge's periodic images are removed by this study's own solution of Komsa and Pasquarello's model for layered dielectrics. A band edge is the bulk's in the same functional, lined up by the potential in its layer. Every functional's start, top and end were solved with a search for lower electronic states. This is one step at one site of one model, and another mechanism can be lower. The energies have no vibrations, tunnelling or temperature.", "known_errors": "Against 10 measured activation energies of H₂'s reaction with dangling bonds and of the H's loss, with zero-point terms, HSE06 was 0.35 eV off on average (16% of their size). That missed our marks, but beat predicting no change between like cases. The others' mean misses were: HISS 0.36 eV (17%), r²SCAN 0.39 eV (18%). At the Si and Ge of a channel, its barriers counted from H₂ in the gas were on average 0.33 eV too low (21%), and its energies to free an H atom 0.48 eV too high (18%). Some of the measured barriers count from H₂ dissolved in the oxide, which could move that first error by 0.1 eV (6%) either way. Those are all in Si, SiGe, SiC or SiO₂, and no other material's, passivant's or step's energy was checked. In 162 cases drawn at random, a wider search from another seed found a top over 0.1 eV lower in r²SCAN for 11, by up to 1.05 eV (65% of its barrier). In 124 cases, VASP's r²SCAN barrier on the same structures differed by 0.01 eV on average (0.9%).", "notes": ["In HSE06 and r²SCAN an atom over 5 Å away moves by over 0.4 Å between the ends, so the energies may include a change in the stack itself.", "In r²SCAN the program warned that an end may lie above its minimum, which would make the barrier from it too low.", "In r²SCAN another route's end, with the products placed otherwise, lies 0.18 eV under this one's, so the barrier from there is that much higher."], "conventions": "The reaction energy is the end's less the start's. Each is this route's own local minimum, with the reactants or the products side by side, and their lowest form can lie well under it. Atoms keep their numbers in the clean stack, but for added ones and the site's own H, which follow those, and z runs across the layers. Each near atom is given in one periodic image, so a bond may cross the cell's edge. An IAO charge is an atom's charge in our DFT code's intrinsic atomic orbitals. This thin cell's gap is wider than the bulk's, so it can hold a carrier on atoms that it would leave in a thick layer.", "bonds_in_HSE06": {"broken": ["Ga1–O81", "In22–O65", "In24–O248", "In35–O91", "In37–O100", "In39–O72", "O74–H271"], "formed": ["Ga1–O91", "Ga1–O265", "Ga3–O74", "In21–O72", "In24–O110", "In37–O72", "In37–O218", "In39–O117", "O81–H271"]}, "barrier_eV": {"HSE06": 0.21, "HISS": 0.26, "r²SCAN": 0.16}, "reverse_barrier_eV": {"HSE06": 0.28, "HISS": 0.29, "r²SCAN": 0.19}, "reaction_energy_eV": {"HSE06": -0.07, "HISS": -0.03, "r²SCAN": -0.02}, "agreement_of_the_functionals": {"spread_of_the_barrier": "0.10 eV, or 48% of HSE06's barrier", "all_give_the_reaction_energy_one_sign": true}, "paths": {"HSE06": {"distance_along_it_angstrom": [0.0, 0.89, 1.71, 2.45, 3.37, 4.31, 5.02], "uncorrected_energy_eV": [0.0, 0.06, 0.07, 0.21, 0.09, 0.0, -0.05], "lengths_angstrom": {"Ga1–O81": [1.92, 1.93, 1.93, 2.36, 3.08, 3.2, 3.25], "Ga1–O91": [3.62, 3.59, 3.52, 3.26, 2.81, 2.17, 2.12], "Ga1–O265": [2.9, 2.84, 2.77, 2.17, 1.92, 1.91, 1.91], "Ga3–O74": [2.37, 2.35, 2.35, 2.32, 2.21, 2.19, 2.04], "In21–O72": [2.85, 2.55, 2.43, 2.37, 2.37, 2.37, 2.39], "In22–O65": [2.4, 2.53, 2.91, 3.05, 3.15, 3.19, 3.17], "In24–O110": [3.32, 3.29, 3.26, 3.21, 3.18, 2.78, 2.5], "In24–O248": [2.39, 2.37, 2.37, 2.38, 2.46, 3.06, 3.37], "In35–O91": [2.36, 2.36, 2.43, 2.55, 3.02, 3.57, 3.59], "In37–O72": [3.33, 3.21, 2.99, 2.86, 2.66, 2.42, 2.38], "In37–O100": [2.22, 2.33, 2.66, 2.87, 3.09, 3.31, 3.33], "In37–O218": [3.28, 3.03, 2.57, 2.4, 2.33, 2.3, 2.31], "In39–O72": [2.36, 2.92, 3.13, 3.22, 3.35, 3.47, 3.49], "In39–O117": [3.08, 2.42, 2.23, 2.21, 2.2, 2.18, 2.17], "O74–H271": [0.98, 0.98, 0.98, 0.98, 1.03, 1.03, 1.44], "O81–H271": [1.77, 1.75, 1.74, 1.73, 1.46, 1.43, 1.03]}}, "r²SCAN": {"distance_along_it_angstrom": [0.0, 0.93, 1.83, 2.84, 3.49, 4.33, 4.98], "uncorrected_energy_eV": [0.0, -0.01, 0.18, 0.15, 0.13, 0.04, 0.0], "lengths_angstrom": {"Ga1–O81": [1.92, 1.93, 2.52, 2.97, 3.08, 3.14, 3.18], "Ga1–O91": [3.59, 3.55, 3.3, 3.02, 2.49, 2.13, 2.12], "Ga1–O265": [2.81, 2.77, 2.08, 1.94, 1.92, 1.92, 1.92], "Ga3–O74": [2.36, 2.34, 2.3, 2.21, 2.19, 2.18, 2.04], "In21–O72": [2.7, 2.46, 2.37, 2.37, 2.36, 2.37, 2.39], "In22–O65": [2.38, 2.49, 2.62, 3.03, 3.1, 3.12, 3.11], "In24–O110": [3.3, 3.24, 3.18, 3.14, 3.11, 2.57, 2.44], "In24–O248": [2.37, 2.36, 2.38, 2.42, 2.54, 3.24, 3.39], "In35–O91": [2.34, 2.35, 2.43, 2.75, 3.3, 3.56, 3.57], "In37–O72": [3.31, 3.19, 3.12, 2.75, 2.59, 2.41, 2.4], "In37–O100": [2.23, 2.34, 2.43, 2.94, 3.11, 3.27, 3.29], "In37–O218": [3.22, 2.92, 2.76, 2.36, 2.32, 2.3, 2.3], "In39–O72": [2.44, 2.99, 3.11, 3.29, 3.38, 3.47, 3.49], "In39–O117": [2.98, 2.32, 2.29, 2.21, 2.2, 2.18, 2.18], "O74–H271": [0.98, 0.98, 1.0, 1.03, 1.04, 1.05, 1.47], "O81–H271": [1.77, 1.75, 1.67, 1.48, 1.45, 1.43, 1.03]}}}, "hydrogen's_vibrations_in_r²SCAN": {"moving_atoms_with_all_others_held": ["H271"], "harmonic_modes_per_cm": {"start": [688, 1057, 3286], "top": [865, 1152, 2944], "end": [1125, 1183, 2443]}, "note": "The top's unstable mode needs atoms that are held here, so it isn't among these, and the top's zero-point term keeps a mode too many.", "zero_point_energy_to_add_eV": {"barrier": {"H": -0.004, "D": -0.003}, "reverse_barrier": {"H": 0.013, "D": 0.009}, "reaction_energy": {"H": -0.017, "D": -0.012}}}, "rates": {"about": "Estimates as (kT/h) exp(−barrier/kT), with any zero-point term above, and with no entropy or tunnelling. They are for atoms that already lie as at that end, so the supply of a reactant isn't in them. A barrier under 0.15 eV has none, nor has a path with no top between its ends, or an end that is held or that lies over a dip. The isotope ratio is from the harmonic partition functions of the modes above. An error of 0.1 eV is a factor of 18 at 125 °C, and of 6 at 400 °C.", "forward at 125 °C": {"log10_per_second": {"HSE06": 10.3, "HISS": 9.7, "r²SCAN": 10.9}, "spread_in_decades": 1.2, "rate_over_that_with_D_for_every_moving_H": 1.1}, "forward at 400 °C": {"log10_per_second": {"HSE06": 11.6, "HISS": 11.2, "r²SCAN": 12.0}, "spread_in_decades": 0.8, "rate_over_that_with_D_for_every_moving_H": 1.1}, "reverse at 125 °C": {"log10_per_second": {"HSE06": 9.2, "HISS": 9.1, "r²SCAN": 10.3}, "spread_in_decades": 1.2, "rate_over_that_with_D_for_every_moving_H": 0.9}, "reverse at 400 °C": {"log10_per_second": {"HSE06": 11.0, "HISS": 10.9, "r²SCAN": 11.6}, "spread_in_decades": 0.7, "rate_over_that_with_D_for_every_moving_H": 0.9}}, "electrons_in_HSE06": {"gap of amorphous InGaZnO₄, eV": 2.62, "start": {"iao_charges": {"H271": 0.36, "O74": -0.83, "O81": -0.96}}, "top": {"iao_charges": {"H271": 0.36, "O74": -0.82, "O81": -1.03}}, "end": {"iao_charges": {"H271": 0.36, "O74": -0.91, "O81": -0.94}}}, "ends_in_HSE06": {"start": [{"atom": "H271", "bonds_angstrom": {"O74": 0.976}}, {"atom": "O74", "bonds_angstrom": {"H271": 0.976, "Ga12": 1.905, "Zn44": 2.1}, "bond_angles_degrees": [110.8, 112.7, 126.3]}, {"atom": "O81", "bonds_angstrom": {"Ga1": 1.922, "Ga10": 1.961, "Zn53": 1.973}, "bond_angles_degrees": [91.5, 109.6, 119.5]}], "end": [{"atom": "H271", "bonds_angstrom": {"O81": 1.031}}, {"atom": "O74", "bonds_angstrom": {"Ga12": 1.858, "Zn44": 1.989, "Ga3": 2.045}, "bond_angles_degrees": [95.3, 95.7, 113.2]}, {"atom": "O81", "bonds_angstrom": {"H271": 1.031, "Ga10": 1.931, "Zn53": 1.948}, "bond_angles_degrees": [92.6, 93.0, 100.8]}]}, "near_atoms_in_HSE06_angstrom": {"start": {"H271": [0.01, 0.09, 0.06], "O74": [0.57, -0.13, 0.82], "O81": [-0.6, 0.28, -1.59], "Ga10": [1.27, 0.71, -1.97], "Ga12": [-0.45, -0.5, 2.4], "Zn53": [-0.97, 2.14, -1.04], "Zn41": [-0.35, -2.15, -1.57], "Zn44": [2.41, 0.76, 1.31], "O132": [1.54, -1.21, -2.08], "O253": [-0.46, 2.87, 0.65], "Ga3": [1.63, -2.24, 0.99], "O104": [3.03, 0.81, -1.25], "O103": [0.64, -3.16, -0.32], "O83": [-1.12, 1.19, 2.9], "O268": [0.62, -2.15, 2.46], "O129": [0.7, 2.63, -2.02], "O138": [3.11, -1.08, 0.96], "O90": [-2.14, -2.64, -0.64], "Ga1": [-1.78, -0.2, -3.03], "O259": [0.45, -0.34, 4.1], "O218": [-2.71, 2.59, -1.53], "O248": [-0.93, -1.82, -3.42], "O263": [1.55, 0.86, -3.83], "O72": [-3.46, -0.45, -2.32], "In24": [1.27, -1.24, -4.18], "O117": [-3.52, 2.48, 1.74], "In39": [-4.26, 1.37, -1.04], "O68": [-1.79, 1.18, -4.28], "O110": [4.42, -0.73, -3.26], "In37": [-3.86, 1.99, -4.55], "O91": [0.3, -0.74, -5.94], "O265": [-3.04, -1.43, -5.34], "In21": [-5.02, -1.32, -4.53], "In35": [1.61, 0.34, -7.58], "O100": [-3.53, 2.89, -6.56], "In22": [4.72, 1.36, -6.93], "O65": [3.16, 1.73, -8.71]}, "top, those over 0.1 Å from the start": {"H271": [0.0, 0.0, 0.0], "O81": [-0.58, 0.12, -1.62], "Zn53": [-1.06, 1.96, -1.17], "Zn41": [-0.4, -2.04, -1.53], "Zn44": [2.46, 0.75, 1.09], "O253": [-0.6, 2.8, 0.5], "O104": [2.93, 0.85, -1.06], "Ga1": [-1.84, -0.56, -3.5], "O218": [-2.78, 2.45, -1.79], "O248": [-0.79, -2.07, -3.47], "O263": [1.66, 0.81, -3.76], "O72": [-3.45, -0.66, -2.6], "In24": [1.37, -1.3, -4.13], "O117": [-3.57, 2.45, 1.39], "In39": [-4.31, 1.68, -0.55], "O68": [-1.63, 1.09, -4.3], "In37": [-3.68, 1.86, -3.94], "O91": [0.4, -0.75, -5.86], "O265": [-2.85, -1.44, -5.21], "In21": [-4.91, -1.33, -4.34], "In35": [1.78, 0.37, -7.68], "In22": [5.0, 1.38, -6.65], "O65": [3.0, 1.78, -8.91]}, "end, those over 0.1 Å from the start": {"H271": [-0.09, -0.05, -0.3], "O74": [0.72, -0.23, 0.88], "O81": [-0.43, 0.15, -1.25], "Ga10": [1.32, 0.65, -1.88], "Zn53": [-1.0, 2.01, -1.05], "Zn41": [-0.45, -2.16, -1.61], "O253": [-0.54, 2.89, 0.58], "Ga3": [1.56, -2.09, 0.97], "O104": [3.04, 0.8, -1.14], "O138": [3.22, -1.12, 0.96], "O90": [-2.23, -2.57, -0.59], "Ga1": [-1.74, -0.88, -4.04], "O218": [-2.75, 2.41, -1.64], "O248": [-1.16, -2.45, -3.33], "O263": [1.7, 0.89, -3.75], "O72": [-3.39, -0.65, -2.78], "In24": [1.82, -1.14, -4.18], "O117": [-3.55, 2.47, 1.51], "In39": [-4.31, 1.72, -0.38], "O68": [-1.57, 0.99, -4.29], "O110": [4.17, -0.81, -3.38], "In37": [-3.58, 1.57, -3.62], "O91": [-0.02, -0.97, -5.28], "O265": [-2.95, -1.62, -5.33], "In21": [-4.98, -1.36, -4.41], "In35": [1.95, 0.44, -7.92], "O100": [-3.58, 2.93, -6.66], "In22": [5.08, 1.4, -6.58], "O65": [3.11, 1.81, -9.02]}}, "run_times": ["r²SCAN relaxation in our DFT code (270 atoms): 71 s on 16 vCPUs (AMD EPYC).", "r²SCAN single point with a search for lower states in our DFT code, 4 runs (270 to 271 atoms): 133 to 169 s each on 16 vCPUs (AMD EPYC).", "sketches of the reaction's routes from a model of springs: 5 s on 2 vCPUs (AMD EPYC).", "searches for saddles and their ends with a learned potential, and not DFT (271 atoms): 25 s on one shared H100.", "r²SCAN single point in our DFT code, 4 runs (271 atoms): 39 to 55 s each on 16 vCPUs (AMD EPYC).", "r²SCAN relaxation of a reaction's end in our DFT code, 4 runs (271 atoms): 90 to 125 s each on 16 vCPUs (AMD EPYC).", "r²SCAN elastic band in our DFT code (271 atoms): 1,460 s on 16 vCPUs (AMD EPYC).", "HSE06 relaxation in our DFT code (270 atoms): 19 s on one H200.", "HSE06 single point with a search for lower states in our DFT code, 2 runs (270 to 271 atoms): 35 to 37 s each on one H200.", "HSE06 relaxation of a reaction's end in our DFT code (271 atoms): 15 s on one H200.", "HSE06 relaxation of a reaction's end in our DFT code (271 atoms): 15 s on one H100.", "HSE06 elastic band in our DFT code (271 atoms): 89 s on one H100.", "HSE06 single point with a search for lower states in our DFT code, 2 runs (271 atoms): 38 to 42 s each on one H100.", "HISS single point with a search for lower states in our DFT code, 2 runs (271 atoms): 51 to 63 s each on one H200.", "HISS single point with a search for lower states in our DFT code, 2 runs (270 to 271 atoms): 61 to 63 s each on one H100.", "r²SCAN displacements of hydrogen in our DFT code, 3 runs (271 atoms): 145 to 159 s each on 16 vCPUs (AMD EPYC)."]}